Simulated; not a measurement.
{"material": "amorphous SiO₂/largely crystalline HfO₂ with an oxide layer of 75% Sr and 25% Sc", "family": "dipole layers between amorphous silica and largely crystalline hafnia", "design": {"dopant": "Sc", "codopant": "Sr", "share": 75}, "added_cations_1e14_per_cm2": {"Sc": 1.81, "Sr": 5.44}, "method": "Learned potentials made this structure. NEP89 quenched the two films, and PET-MAD relaxed them, and then, with every mass set to 25 u, melted the middle of the stack at 5000 K, held it at 3200 K for 4.5 ps, cooled it to 1400 K in 9 ps and then to 100 K, and relaxed it. r²SCAN at 500 eV (PAW, Γ point, dipole correction) then relaxed it for up to 12 steps, towards 0.12 eV/Å. Atoms tagged 0 stayed where the potentials put them, and those tagged 2 moved as one body. The undoped stacks' and crystalline oxides' values were calculated beforehand in the DFT code, with the same PAW files. A threshold shift is the vacuum step of a blank, which is the same stack with a layer of HfO₂, less this stack's.", "check_against_measurements": "This method missed its check: for six elements, differences between mean shifts were 0.32 V off, where 0.25 was allowed and predicting no change gives 0.44. That supports a large change's direction, and not its size. The other quantities are unchecked. Measured with Sc alone, in other stacks: −0.05 V for a whole film of its oxide, with fixed charge taken out (Adachi et al., ECS Transactions 11(4), 157, 2007). Measured with Sr alone, in other stacks: the most negative of five caps of unknown dose (Kirsch et al., Applied Physics Letters, 2008), whose shifts were 0.25 to 0.6 V in size (Sivasubramani et al., VLSI Symposium 2007).", "limits": "There is no silicon channel, gate metal or fixed charge, and the layer was put at the interface by hand. The potentials have no explicit long-range electrostatics. PET-MAD's energies favour large dipoles more than r²SCAN's do, so it probably exaggerates differences between layers. The slab's free faces can set its gap. The melt's height is fixed by an assumed volume for each oxide, which the added thickness mostly repeats.", "note": "This is one small glass. Its step scatters from glass to glass by 0.6 to 1.2 V, depending on the layer, so only the mean of many is a prediction. A state's shares are as the DFT code divides it among the atoms, and another division would give other shares.", "zero_of_the_shifts": "The blank only adds HfO₂ to HfO₂, which should shift nothing, yet its vacuum step lies 0.26 ± 0.05 V from that of the stack with no layer, for an unknown cause. So the zero of these shifts is unsure by about that much, and those from the blank were mostly more negative than the measured ones.", "threshold_shift_of_all_cells_V": {"mean": -0.955, "standard_error": 0.077, "cells": 127, "mean_from_the_stack_with_no_layer": -0.691}, "r2SCAN": {"vacuum_step_hafnia_less_silica_eV": -0.734, "slab_gap_eV": 4.51, "highest_filled_state_shares": {"Si": 0.0, "O": 0.95, "Hf": 0.05, "Sr": 0.0, "Sc": 0.0}, "lowest_empty_state_shares": {"Si": 0.0, "O": 0.39, "Hf": 0.6, "Sr": 0.0, "Sc": 0.0}, "threshold_shift_V": -0.882, "largest_force_left_eV_per_angstrom": 0.115, "dopants": {"Sc": {"effective_coordination_number": 4.95, "oxygen_bond_angstrom": 2.083, "share_of_its_oxygens_on_Si": 0.27, "share_of_its_oxygens_on_Hf": 0.82}, "Sr": {"effective_coordination_number": 5.16, "oxygen_bond_angstrom": 2.538, "share_of_its_oxygens_on_Si": 0.58, "share_of_its_oxygens_on_Hf": 0.58}}, "Si_O_Si_bridges": 41, "oxygens_on_one_Si": 14, "O_O_bonds": 0}, "structure_from_the_learned_potentials": {"cell_angstrom": [10.5, 10.5, 29.0], "elements": "Si O Si O O O O O O Si O O O O Si Si O Si O Si O O O O Si O Si Si O O Si O O Si Si Si O O O Si O Si O O O Si Si Si Si O O O O O O O O O O O Si Si O O Si O O Si O O O O Hf O O O O O O O O O O O Hf Hf Hf O Hf O O O O O Hf Hf O O Hf O Hf O O O Hf O O O O Hf Hf O O Hf O O O O Hf Hf O O Hf Hf O O Hf O O Hf O O O Hf Hf O O O Hf O Hf O Hf O Sr Sr O O O O O Sr Sc Sr O Sr O O Sr O Sc", "tags": "11101010110010101110000110000110000010011010110111100110111000100001110011112122211211121222111221212222121122212221211121121112211112211221222211111111111111111", "positions_angstrom": [[5.854, 9.906, 10.587], [10.28, 1.02, 10.302], [2.179, 8.066, 13.167], [9.895, 1.526, 6.238], [3.318, 1.42, 12.521], [2.95, 8.216, 5.516], [2.947, 6.884, 13.963], [3.954, 6.67, 8.94], [7.246, 2.322, 13.539], [0.4, 3.998, 14.657], [7.539, 0.433, 5.469], [5.524, 9.154, 5.44], [10.362, 6.337, 11.631], [8.316, 4.594, 7.881], [7.057, 8.738, 13.109], [4.426, 3.384, 8.763], [1.81, 3.591, 13.973], [6.981, 5.286, 8.653], [2.147, 2.126, 10.42], [0.412, 2.685, 6.78], [1.203, 8.597, 7.427], [1.874, 0.763, 8.405], [1.94, 2.366, 6.364], [6.381, 6.747, 8.105], [6.94, 5.704, 11.869], [10.326, 4.081, 6.216], [7.068, 9.426, 5.911], [8.041, 10.284, 8.51], [0.317, 2.795, 8.409], [5.523, 8.46, 9.962], [2.437, 0.573, 13.725], [9.375, 7.399, 7.461], [2.1, 6.208, 7.01], [9.219, 7.242, 5.844], [4.06, 9.236, 6.17], [2.875, 1.327, 7.215], [5.485, 5.482, 12.451], [3.12, 4.274, 8.435], [8.546, 5.795, 5.518], [7.934, 3.702, 13.955], [6.208, 8.554, 14.427], [1.636, 7.568, 6.237], [7.33, 4.592, 15.126], [5.764, 4.244, 8.41], [7.501, 7.246, 12.388], [3.615, 1.65, 10.944], [8.265, 1.59, 6.346], [5.118, 7.725, 8.585], [0.891, 7.043, 10.656], [4.458, 2.996, 10.395], [7.335, 10.315, 9.974], [0.289, 7.352, 5.311], [3.415, 0.221, 6.171], [7.213, 5.489, 10.27], [2.136, 7.626, 11.561], [9.588, 9.929, 8.174], [4.592, 0.428, 10.419], [2.875, 9.509, 13.392], [6.146, 9.718, 12.159], [7.849, 1.303, 7.925], [10.303, 8.498, 8.224], [2.657, 5.803, 8.484], [1.586, 5.919, 9.696], [7.112, 9.356, 7.543], [8.732, 4.411, 6.337], [4.313, 8.902, 7.721], [8.168, 8.371, 5.309], [0.918, 1.638, 9.422], [0.757, 3.864, 16.241], [0.107, 8.126, 9.759], [4.19, 2.051, 7.861], [7.878, 3.098, 5.844], [2.583, 1.899, 19.554], [2.95, 8.356, 17.793], [0.822, 0.593, 20.068], [9.179, 8.82, 18.625], [0.826, 4.224, 23.69], [2.563, 3.133, 17.875], [4.327, 4.224, 23.69], [0.827, 9.473, 23.69], [9.579, 1.814, 21.681], [4.178, 4.228, 16.095], [4.232, 3.089, 19.748], [7.827, 9.472, 23.69], [4.342, 9.712, 18.463], [0.776, 9.852, 18.287], [2.656, 7.143, 19.489], [4.328, 9.472, 23.69], [9.694, 9.526, 15.027], [6.078, 9.79, 21.87], [6.076, 1.816, 21.681], [9.578, 9.789, 21.87], [4.343, 0.565, 20.033], [9.026, 7.68, 15.121], [9.497, 6.816, 13.387], [2.576, 8.322, 23.261], [4.324, 7.032, 23.628], [9.413, 3.575, 18.52], [9.578, 3.073, 23.263], [5.634, 6.115, 17.735], [4.328, 5.657, 22.16], [7.829, 4.223, 23.691], [7.83, 7.031, 23.631], [4.329, 1.782, 23.637], [9.739, 7.136, 19.5], [2.577, 4.541, 21.872], [10.146, 6.123, 17.81], [4.302, 8.353, 19.946], [9.578, 4.537, 21.868], [6.078, 3.072, 23.264], [9.578, 8.321, 23.261], [5.752, 0.713, 17.78], [0.827, 7.031, 23.634], [4.329, 0.41, 22.165], [2.572, 7.068, 21.676], [2.526, 5.703, 18.027], [0.828, 1.782, 23.636], [2.57, 0.403, 18.151], [5.961, 7.121, 19.469], [9.71, 1.946, 19.564], [2.579, 1.82, 21.682], [7.789, 1.002, 19.818], [5.918, 1.934, 19.437], [2.577, 3.074, 23.265], [0.862, 5.803, 20.047], [9.81, 0.757, 17.988], [0.812, 4.447, 18.35], [6.079, 4.54, 21.872], [6.078, 7.065, 21.678], [4.363, 4.49, 18.16], [4.346, 5.803, 19.975], [0.958, 3.09, 19.856], [0.981, 8.323, 19.603], [7.829, 0.407, 22.163], [0.827, 5.659, 22.16], [6.213, 3.491, 18.288], [6.276, 8.784, 18.369], [7.828, 1.781, 23.632], [0.829, 0.41, 22.164], [7.835, 6.29, 19.839], [7.83, 5.656, 22.161], [9.581, 7.065, 21.678], [6.077, 8.322, 23.26], [2.579, 9.793, 21.873], [5.984, 0.688, 14.987], [3.12, 4.952, 12.268], [8.536, 9.457, 13.178], [9.548, 3.214, 14.16], [0.077, 5.553, 14.4], [3.234, 1.145, 15.038], [0.597, 8.151, 13.645], [5.36, 6.273, 15.065], [2.725, 2.964, 15.834], [9.35, 1.218, 12.358], [0.804, 0.573, 13.826], [7.903, 4.991, 17.397], [0.596, 9.256, 16.388], [8.124, 4.853, 12.69], [1.426, 6.987, 16.105], [8.172, 10.368, 15.967], [7.861, 10.168, 17.958]]}, "structure_after_r2SCAN": {"cell_angstrom": [10.5, 10.5, 29.0], "elements": "Si O Si O O O O O O Si O O O O Si Si O Si O Si O O O O Si O Si Si O O Si O O Si Si Si O O O Si O Si O O O Si Si Si Si O O O O O O O O O O O Si Si O O Si O O Si O O O O Hf O O O O O O O O O O O Hf Hf Hf O Hf O O O O O Hf Hf O O Hf O Hf O O O Hf O O O O Hf Hf O O Hf O O O O Hf Hf O O Hf Hf O O Hf O O Hf O O O Hf Hf O O O Hf O Hf O Hf O Sr Sr O O O O O Sr Sc Sr O Sr O O Sr O Sc", "tags": "11101010110010101110000110000110000010011010110111100110111000100001110011112122211211121222111221212222121122212221211121121112211112211221222211111111111111111", "positions_angstrom": [[5.891, 9.866, 10.598], [10.326, 0.989, 10.286], [2.3, 7.996, 13.053], [9.895, 1.526, 6.238], [3.349, 1.366, 12.456], [2.95, 8.216, 5.516], [3.101, 6.818, 13.814], [3.954, 6.67, 8.94], [7.406, 2.356, 13.584], [0.651, 3.904, 14.562], [7.539, 0.433, 5.469], [5.524, 9.154, 5.44], [10.411, 6.314, 11.632], [8.316, 4.594, 7.881], [7.218, 8.724, 13.109], [4.426, 3.384, 8.763], [2.051, 3.544, 13.84], [6.977, 5.303, 8.619], [2.198, 2.14, 10.376], [0.412, 2.685, 6.78], [1.203, 8.597, 7.427], [1.874, 0.763, 8.405], [1.94, 2.366, 6.364], [6.358, 6.742, 8.035], [7.083, 5.697, 11.821], [10.326, 4.081, 6.216], [7.068, 9.426, 5.911], [8.041, 10.284, 8.51], [0.317, 2.795, 8.409], [5.554, 8.431, 9.947], [2.587, 0.468, 13.658], [9.375, 7.399, 7.461], [2.1, 6.208, 7.01], [9.219, 7.242, 5.844], [4.06, 9.236, 6.17], [2.875, 1.327, 7.215], [5.648, 5.443, 12.433], [3.12, 4.274, 8.435], [8.546, 5.795, 5.518], [8.174, 3.73, 13.824], [6.403, 8.575, 14.458], [1.636, 7.568, 6.237], [7.755, 4.814, 14.922], [5.764, 4.244, 8.41], [7.637, 7.199, 12.433], [3.653, 1.625, 10.901], [8.265, 1.59, 6.346], [5.118, 7.72, 8.572], [0.902, 7.022, 10.63], [4.498, 2.983, 10.383], [7.355, 10.305, 9.972], [0.289, 7.352, 5.311], [3.415, 0.221, 6.171], [7.259, 5.578, 10.203], [2.206, 7.597, 11.447], [9.588, 9.929, 8.174], [4.647, 0.404, 10.403], [3.008, 9.431, 13.265], [6.227, 9.633, 12.15], [7.849, 1.303, 7.925], [10.303, 8.498, 8.224], [2.657, 5.803, 8.484], [1.552, 5.896, 9.646], [7.112, 9.356, 7.543], [8.732, 4.411, 6.337], [4.313, 8.902, 7.721], [8.168, 8.371, 5.309], [0.941, 1.65, 9.419], [1.033, 3.652, 16.123], [0.103, 8.118, 9.755], [4.19, 2.051, 7.861], [7.878, 3.098, 5.844], [3.014, 1.659, 19.371], [3.498, 8.069, 17.559], [1.255, 0.37, 19.894], [9.627, 8.652, 18.49], [1.274, 3.981, 23.508], [2.953, 2.908, 17.696], [4.775, 3.982, 23.508], [1.275, 9.23, 23.509], [10.027, 1.572, 21.499], [4.559, 4.048, 15.91], [4.657, 2.863, 19.548], [8.275, 9.229, 23.508], [4.786, 9.462, 18.29], [1.168, 9.678, 18.116], [3.109, 6.906, 19.299], [4.776, 9.23, 23.509], [10.046, 9.496, 14.893], [6.526, 9.547, 21.689], [6.524, 1.574, 21.499], [10.026, 9.547, 21.688], [4.792, 0.342, 19.855], [9.224, 7.682, 15.065], [9.624, 6.671, 13.454], [3.024, 8.079, 23.08], [4.772, 6.79, 23.446], [9.808, 3.404, 18.439], [10.026, 2.83, 23.081], [6.059, 5.888, 17.577], [4.776, 5.415, 21.978], [8.278, 3.98, 23.509], [8.278, 6.788, 23.449], [4.777, 1.54, 23.456], [10.176, 6.946, 19.331], [3.025, 4.299, 21.69], [10.551, 5.933, 17.66], [4.734, 8.127, 19.785], [10.026, 4.294, 21.686], [6.526, 2.83, 23.082], [10.026, 8.079, 23.08], [6.164, 0.492, 17.613], [1.276, 6.788, 23.453], [4.777, 0.168, 21.983], [3.02, 6.826, 21.495], [2.936, 5.473, 17.836], [1.276, 1.539, 23.455], [3.009, 0.138, 17.996], [6.399, 6.895, 19.304], [10.135, 1.747, 19.409], [3.027, 1.577, 21.501], [8.217, 0.776, 19.634], [6.344, 1.71, 19.262], [3.026, 2.832, 23.084], [1.303, 5.591, 19.874], [10.254, 0.606, 17.814], [1.217, 4.235, 18.218], [6.527, 4.297, 21.691], [6.526, 6.823, 21.497], [4.786, 4.259, 17.977], [4.782, 5.564, 19.788], [1.397, 2.864, 19.696], [1.452, 8.093, 19.351], [8.277, 0.165, 21.982], [1.275, 5.417, 21.979], [6.63, 3.244, 18.061], [6.737, 8.561, 18.228], [8.276, 1.538, 23.451], [1.277, 0.167, 21.982], [8.274, 6.077, 19.654], [8.278, 5.414, 21.98], [10.029, 6.822, 21.497], [6.526, 8.08, 23.079], [3.027, 9.551, 21.692], [6.297, 0.643, 15.041], [3.313, 4.936, 12.18], [8.657, 9.495, 13.134], [9.778, 3.191, 14.004], [0.326, 5.472, 14.414], [3.419, 1.015, 14.946], [0.733, 8.071, 13.556], [5.623, 6.253, 15.023], [3.024, 2.86, 15.664], [9.421, 1.198, 12.342], [0.949, 0.463, 13.807], [8.327, 4.802, 17.252], [0.968, 9.11, 16.218], [8.288, 4.751, 12.473], [1.786, 6.853, 16.004], [8.557, 10.372, 15.865], [8.277, 9.976, 17.809]]}, "run_times": ["melt and quench of 2 cells with the learned potential PET-MAD, 64 runs (161 atoms): 1,983 to 5,101 s each on 4 vCPUs (AMD EPYC, Intel Xeon).", "r²SCAN relaxation, 127 runs (161 atoms): 94 to 748 s each on 16 vCPUs (AMD EPYC, Intel Xeon).", "HSE06 single point, 4 runs (161 atoms): 388 to 964 s each on 16 vCPUs (AMD EPYC, Intel Xeon)."]}